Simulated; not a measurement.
{"formula": "AlTaO4", "space_group": "C2/m", "property": "elastic stiffness", "method": {"name": "r²SCAN, from the stresses under strains of about 1% with the atoms relaxed, at 0 K", "program": "dft", "known_error": "In our tests of r²SCAN on semiconductors and insulators without moments, the bulk modulus was typically 6% from the measured one (167 crystals), and the shear modulus 4%, mostly too high (57)."}, "notes": ["The constants are the independent ones, in Voigt's notation, with x along a and y in the plane of a and b.", "The first three moduli are a polycrystal's, as Hill's means of Reuss's and Voigt's bounds, and they give the sound speeds and the Debye temperature. The hydrostatic bulk modulus is a single crystal's, in the limit of zero pressure. The minimum conductivity is Cahill's estimate of what vibrations alone would carry in the same solid fully disordered, at high temperature, and isn't the crystal's.", "An elastically stable crystal can still have unstable vibrations.", "The values leave out spin–orbit coupling.", "The remaining notes are on the crystal's structure and ground state.", "A real form can lie above another if it is made at high pressure or temperature. DFT can also misrank two forms, as r²SCAN puts rutile above anatase, and hcp Co above bcc.", "In a wide-gap oxide of Ti, V, Nb, Ta, Mo or W, the gap in r²SCAN is typically 0 to 15% below the measured edge of absorption, by our tests."], "values": {"bulk_modulus_GPa": 202, "shear_modulus_GPa": 87.6, "young_modulus_GPa": 229, "poisson_ratio": 0.31, "elastically_stable": true, "elastic_constants_GPa": {"C11": 314, "C12": 138, "C13": 129, "C22": 375, "C23": 101, "C33": 396, "C44": 72.2, "C55": 76.6, "C66": 68.7, "C15": -4.1, "C25": -14.9, "C35": -0.4, "C46": -10.3}, "density_g_per_cm3": 6.41, "hydrostatic_bulk_modulus_GPa": 201, "bulk_modulus_bounds_GPa": [201, 202], "shear_modulus_bounds_GPa": [83.8, 91.3], "universal_anisotropy_index": 0.45, "bulk_over_shear_modulus": 2.31, "young_moduli_along_x_y_z_GPa": [240, 306, 336], "linear_compressibilities_along_x_y_z_per_TPa": [1.87, 1.59, 1.51], "longitudinal_sound_speed_km_per_s": 7.05, "transverse_sound_speed_km_per_s": 3.7, "mean_sound_speed_km_per_s": 4.14, "debye_temperature_K": 542, "minimum_lattice_thermal_conductivity_W_per_m_K": 1.6}, "measured": ["Measured on AlTaO4 (alumotantite, Pbcn): density 7.47 g/cm³."], "structure": {"cell": {"a": 12.13, "b": 3.778, "c": 6.457, "beta": 107.69}, "sites": [["Al", "4i", 0.201, 0, 0.3208], ["Ta", "4i", 0.1057, 0, 0.7335], ["O", "4i", 0.0576, 0, 0.3646], ["O", "4i", 0.1414, 0, 0.0261], ["O", "4i", 0.2623, 0, 0.642], ["O", "4i", 0.3585, 0, 0.2975]], "relaxed_in": "r²SCAN", "starting_structure": "a measured one from the Crystallography Open Database"}, "ground_state": {"method": "r²SCAN", "program": "dft", "energy_above_hull_meV_per_atom": 7, "magnetic_order": "none"}, "notes_on_the_results": {"notes": ["The remaining notes are on the crystal's structure and ground state.", "The crystal lies 7 meV per atom above another structure of this formula, a measured one (COD 9004254) in space group Pbcn."]}, "run_times": {"this_property": ["r²SCAN relaxation in a fixed cell for the elastic constants, 9 runs (12 atoms, 128 k-points): from 4 s (2 steps) to 72 s (6 steps) on 16 vCPUs (AMD EPYC), summing to 3.6 min."]}}